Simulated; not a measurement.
{"formula": "Mg3VCl8", "space_group": "R-3m", "property": "band gap", "method": {"name": "HSE06, without phonons or spin–orbit coupling", "program": "dft", "known_error": "In our tests on 44 magnetic insulators of 3d metals, HSE06 missed the measured gap, mostly an edge of absorption, by 0.7 eV on average, and was usually too wide."}, "notes": ["Whether the gap is direct is judged in the zone of the magnetic cell, which is twice as large as the crystal's primitive cell and folds its bands.", "Excitations within a partly filled d shell can absorb light far below this gap.", "The remaining notes are on the crystal's structure and ground state.", "r²SCAN+U+rVV10 can choose the wrong magnetic order, or give one to a crystal that really has none."], "values": {"band_gap_eV": 4.5, "gap_type": "direct", "least_direct_gap_eV": 4.5, "sizes_of_the_largest_moments_within_atomic_spheres_μB": {"V": 2.5}}, "structure": {"cell": {"a": 7.239, "c": 17.478}, "sites": [["Mg", "9d", 0.5, 0, 0.5], ["V", "3b", 0, 0, 0.5], ["Cl", "6c", 0, 0, 0.245], ["Cl", "18h", 0.1666, 0.8334, 0.5783]], "relaxed_in": "r²SCAN+U+rVV10 (U = 1 eV on V)", "starting_structure": "a calculated one from the Alexandria database"}, "ground_state": {"method": "r²SCAN+U+rVV10", "program": "dft", "energy_above_hull_meV_per_atom": 0, "band_gap_eV": 3.4, "magnetic_order": "antiferromagnetic"}, "notes_on_the_results": {"notes": ["The remaining notes are on the crystal's structure and ground state.", "The crystal's relaxation began in space group C2/m with 12 atoms in the primitive cell, and ended within 0.03 Å of the higher symmetry of space group R-3m.", "The spins lie 7.2 Å or more apart and hardly couple, so they would be paramagnetic at all but the lowest temperatures."]}, "run_times": {"this_property": ["HSE06 single point with band energies (24 atoms, 12 k-points, bands at 6 k-points, spin-polarised): 57 s on 16 vCPUs (Intel Xeon)."]}}